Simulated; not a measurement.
{"formula": "FrK2Ag3Bi2", "space_group": "R-3m", "property": "spin–orbit splittings at the band edges", "method": {"name": "r²SCAN with spin–orbit coupling", "program": "dft", "known_error": "In our tests on 11 semiconductors with no atom heavier than tellurium, r²SCAN's split-off energies were typically 5% under the measured ones (in Carrier and Wei, arXiv:cond-mat/0403409), while its gaps are usually too narrow, and its spin splittings have had only one test against measurement (Sakano et al., arXiv:1205.3005)."}, "notes": ["The bands, and so the gap, were made self-consistent with spin–orbit coupling, with no atom moved.", "The crystal has an inversion, which with time reversal keeps every level twofold, so no band's spins are split.", "Coordinates of k are in the reciprocal axes of the conventional cell.", "The remaining notes are on the crystal's structure and ground state.", "Nearly all the compounds of Fr from which the hull is built are copies of like elements' compounds, so a missing competing phase is likelier than usual.", "The gap in r²SCAN+rVV10 is typically 20 to 30% too narrow, by our tests.", "With spin–orbit coupling a gap in r²SCAN+rVV10 is usually too narrow, so it needn't be nearer the real one than the gap without."], "values": {"r²SCAN_gap_without_the_coupling_eV": 1.17, "r²SCAN_gap_with_the_coupling_eV": 0.88, "valence_top_at": "zone-boundary point k = (0, 0, 1.5)", "conduction_bottom_at": "zone-boundary point k = (0, 0, 1.5)", "valence_spin_splitting_meV": 0, "valence_spin_splitting_coefficient_α_eV_Å": 0, "conduction_spin_splitting_meV": 0, "conduction_spin_splitting_coefficient_α_eV_Å": 0}, "structure": {"cell": {"a": 6.287, "c": 23.369}, "sites": [["Fr", "3a", 0, 0, 0], ["K", "6c", 0, 0, 0.4167], ["Ag", "9d", 0.5, 0, 0.5], ["Bi", "6c", 0, 0, 0.2572]], "relaxed_in": "r²SCAN+rVV10", "starting_structure": "a guess, made by putting other elements into another crystal's structure, with its cell estimated from like compounds, by learned potentials and a fit to DFT's volumes"}, "ground_state": {"method": "r²SCAN+rVV10", "program": "dft", "energy_above_hull_meV_per_atom": 0, "magnetic_order": "none"}, "notes_on_the_results": {"notes": ["Without the coupling, neither edge is a threefold level that lies clear of the other bands, so no split-off energy is given."]}, "run_times": {"this_property": ["r²SCAN single point, 2 runs (8 atoms): 8 s (49 k-points) and 16 s (196 k-points) on 4 vCPUs (AMD EPYC).", "r²SCAN single point with band energies, 3 runs (8 atoms, 49 k-points): from 10 s (bands at 16 k-points) to 15 s (bands at 40 k-points) on 4 vCPUs (AMD EPYC), summing to 35 s.", "r²SCAN+SOC single point with band energies (8 atoms, 49 k-points, with a search for the band edges over many further k-points): 70 s on 16 vCPUs (AMD EPYC).", "Together these used 23 vCPU-minutes."]}}